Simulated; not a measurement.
{"formula": "Ag2SnF6", "space_group": "P4_2/mnm", "property": "band gap", "method": {"name": "HSE06, without phonons or spin–orbit coupling, but for the values that name the coupling", "program": "dft", "known_error": "In our tests on 80 compounds of Cu or Ag, HSE06 missed the measured gap by 0.35 eV on average, and was usually too narrow."}, "notes": ["HSE06's band edges were sought on its k-mesh, at points where the ground state's bands lie at or near their edges, and where its own levels pointed to a narrower gap. So a place that symmetry doesn't fix is usually taken from those bands, and is only rough.", "The change that spin–orbit coupling makes to the gap is from HSE06 made self-consistent with it.", "Coordinates of k are in the reciprocal axes of the conventional cell."], "structure": {"cell": {"a": 5.289, "c": 10.532}, "sites": [["Ag", "4e", 0, 0, 0.3382], ["Sn", "2a", 0, 0, 0], ["F", "4f", 0.2639, 0.2639, 0], ["F", "8j", 0.3186, 0.3186, 0.3628]], "relaxed_in": "r²SCAN", "starting_structure": "a calculated one from the Alexandria database"}, "values": {"band_gap_eV": 3.24, "gap_type": "indirect", "valence_top_at": "near k = (0.4, 0, 0)", "conduction_bottom_at": "Γ", "least_direct_gap_eV": 3.31, "least_direct_gap_at": "Γ", "band_gap_with_spin_orbit_eV": 3.17, "least_direct_gap_with_spin_orbit_eV": 3.23}, "ground_state": {"method": "r²SCAN", "program": "dft", "energy_above_hull_meV_per_atom": 9, "band_gap_eV": 1.72, "band_gap_with_spin_orbit_eV": 1.66, "magnetic_order": "none"}, "notes_on_the_results": {"notes": ["The remaining notes are on the crystal's structure and ground state.", "The crystal lies 9 meV per atom above another structure of this formula, one from our own calculations in space group C2/m."]}, "run_times": {"this_property": ["HSE06 single point with band energies, 2 runs (18 atoms): 19 s (18 k-points, bands at 2 k-points) and 43 s (75 k-points, bands at 6 k-points) on 16 vCPUs (AMD EPYC).", "HSE06+SOC single point with band energies (18 atoms, 18 k-points, bands at 2 k-points): 69 s on 32 vCPUs (AMD EPYC).", "Together these used 53 vCPU-minutes."]}}